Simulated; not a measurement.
{"formula": "RbSO3F", "space_group": "Pnma", "property": "band gap", "method": {"name": "HSE06, without phonons or spin–orbit coupling, but for the values that name the coupling", "program": "dft"}, "structure": {"cell": {"a": 8.881, "b": 6.045, "c": 7.5}, "sites": [["Rb", "4c", 0.179, 0.25, 0.1636], ["S", "4c", 0.0579, 0.25, 0.7038], ["O", "4c", 0.4295, 0.25, 0.9128], ["O", "8d", 0.0826, 0.0488, 0.8039], ["F", "4c", 0.1996, 0.25, 0.5665]], "relaxed_in": "r²SCAN", "starting_structure": "a calculated one from the Materials Project"}, "values": {"band_gap_eV": 7.35, "gap_type": "direct", "valence_top_at": "Γ", "conduction_bottom_at": "Γ", "least_direct_gap_eV": 7.35, "band_gap_with_spin_orbit_eV": 7.35}, "ground_state": {"method": "r²SCAN", "program": "dft", "energy_above_hull_meV_per_atom": 0, "band_gap_eV": 6.18, "magnetic_order": "none"}, "notes_on_the_results": {"notes": ["Spin–orbit coupling doesn't change the gap in r²SCAN on this structure, and so is taken not to change HSE06's."], "on_the_method": {"known_error": "In our tests on 19 crystals other than halides to which it gave over 6 eV, HSE06 missed the measured gap, mostly an edge of absorption, by 0.65 eV on average, and was usually too narrow."}}, "run_times": {"this_property": ["HSE06 single point with band energies (24 atoms, 3×3×3 k-mesh, bands at 7 k-points): 20 s on 16 vCPUs (AMD EPYC).", "r²SCAN+SOC single point with band energies (24 atoms, 24 k-points, with a search for the band edges over many further k-points): 15 s on 16 vCPUs (AMD EPYC).", "Together these used 9.3 vCPU-minutes.", "Of these, the runs added for a study of the band edges with spin–orbit coupling (methods run: r²SCAN+SOC) used 4.0 vCPU-minutes.", "A calculation may also rest on runs that weren't added for it."]}}